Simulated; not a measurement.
{"formula": "PbMnO3", "space_group": "C2/c", "property": "Bader charges", "method": {"name": "r²SCAN+U (U = 1.7 eV on Mn), with Bader's analysis of the density", "program": "our DFT code", "known_error": "In our tests on over 100 crystals, our DFT code's and VASP's mean charges of an element differed by 0.01 e in the median, and by about 0.3 e at most, in perchlorates, where our DFT code's match a calculation with all the electrons."}, "notes": ["Sites are numbered by element in the order of the structure's list, and are given only where an element's atoms differ by 0.05 e or more.", "A Bader charge is not an oxidation state: in a salt it's usually smaller, and in an alloy it also counts how the atoms share the space.", "Our own script averages the atoms' charges, and gives any maximum of the density on a bond between two like atoms of a non-metal or metalloid to those atoms.", "The values leave out spin–orbit coupling.", "The remaining notes are on the crystal's structure and ground state.", "A real form can lie above another if it is made at high pressure or temperature. DFT can also misrank two forms, as r²SCAN puts rutile above anatase, and hcp Co above bcc.", "In our tests on oxides, the gap in r²SCAN with a U missed measured ones by 0.5 eV on average, and was about as often too wide as too narrow.", "r²SCAN+U can choose the wrong magnetic order, or give one to a crystal that really has none."], "caution": "The crystal's structure or ground state is in some doubt; see the notes after the results.", "structure": {"cell": {"a": 5.488, "b": 9.525, "c": 13.564, "beta": 91.44}, "sites": [["Pb", "4e", 0, 0.0049, 0.25], ["Pb", "8f", -0.0005, 0.3313, 0.5853], ["Mn", "4a", 0, 0, 0], ["Mn", "8f", 0.0121, 0.3368, 0.1566], ["O", "4e", 0, 0.4842, 0.25], ["O", "8f", 0.0361, 0.17, 0.0761], ["O", "8f", 0.2109, 0.0806, 0.9064], ["O", "8f", 0.2171, 0.4231, 0.4333], ["O", "8f", 0.2215, 0.2632, 0.2584]], "relaxed_in": "r²SCAN+U (U = 1.7 eV on Mn)", "starting_structure": "a calculated one from the Materials Project"}, "values": {"mean_charges_e": {"Pb": 1.47, "Mn": 1.98, "O": -1.15}, "charges_of_unlike_sites_e": {"Mn1": 2.03, "Mn2": 1.96, "O1": -1.08, "O2": -1.19, "O3": -1.19, "O4": -1.19, "O5": -1.08}, "mean_basin_volumes_Å3": {"Pb": 18.4, "Mn": 6.6, "O": 11.3}}, "ground_state": {"method": "r²SCAN+U", "program": "our DFT code", "energy_above_hull_meV_per_atom": 91, "magnetic_order": "antiferromagnetic"}, "notes_on_the_results": {"notes": ["The remaining notes are on the crystal's structure and ground state.", "The crystal lies 91 meV per atom above another structure of this formula, one from Alexandria in space group R-3.", "In rougher runs, whose k-points may differ, another magnetic order lies only 1.4 meV per Mn above the one that is given, and has a gap in r²SCAN+U that is about 0.3 eV narrower."]}, "run_times": {"this_property": ["Our DFT code, r²SCAN+U single point with Bader charges (30 atoms, 120 k-points, spin-polarised): 78 s on 16 vCPUs (AMD EPYC)."]}}